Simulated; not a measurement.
{"formula": "Ta6VFe5", "space_group": "Cmmm", "property": "plasma frequency and Fermi velocity", "method": {"name": "r²SCAN", "program": "The DFT code and BoltzTraP2 26.3.1", "known_error": "In our tests on 28 metals, its plasma frequencies missed the measured ones by 13% in the median and were mostly too high, most of all in the magnets Fe and FeSn, at 1.7 and 2.6 times the measured."}, "notes": ["BoltzTraP2 interpolated the bands from 3531 irreducible k-points. The sums over the Fermi surface are at 300 K, without spin–orbit coupling. The plasma frequency is Drude's, unscreened. All electrons are taken to have one mean free path λ, which isn't calculated. Correlations that make electrons heavier are left out.", "These are the figures of the magnetic order that is given, and can change much with that order.", "The remaining notes are on the crystal's structure and ground state.", "r²SCAN puts the magnetic metals Cr, Fe and Co too low in energy beside many of their compounds, so one that has been made can seem unstable, most of all where that element is among its competing phases.", "r²SCAN can give a metal moments that are too large, or that the real one lacks, and can choose the wrong order."], "caution": "The crystal's structure or ground state is in some doubt; see the notes after the results.", "values": {"plasma_frequency_eV": 3.66, "rms_fermi_velocity_1e5_m_per_s": 3.16, "resistivity_times_mean_free_path_1e-16_ohm_m2": 12.7, "lowest_plasma_frequency_eV": 3.52, "highest_plasma_frequency_eV": 3.73, "resistivity_times_mean_free_path_along_best_axis_1e-16_ohm_m2": 12.0, "resistivity_times_mean_free_path_along_worst_axis_1e-16_ohm_m2": 13.8, "spin_polarisation_of_current_percent": 12}, "structure": {"cell": {"a": 4.362, "b": 13.055, "c": 6.137}, "sites": [["Ta", "4k", 0, 0, 0.2528], ["Ta", "8n", 0, 0.3321, 0.2515], ["V", "2b", 0.5, 0, 0], ["Fe", "2c", 0.5, 0, 0.5], ["Fe", "4i", 0, 0.1662, 0], ["Fe", "4j", 0, 0.1681, 0.5]], "relaxed_in": "r²SCAN", "starting_structure": "a calculated one from the Alexandria database"}, "ground_state": {"method": "r²SCAN", "program": "dft", "energy_above_hull_meV_per_atom": 74, "magnetic_order": "ferromagnetic", "kind_of_order_is_decided_in_this_method": false}, "notes_on_the_results": {"notes": ["The plasma frequency is 3.73 eV along a, 3.72 along c and 3.52 along b, with a root mean square of 3.66.", "The resistivity times λ is 12.0 × 10⁻¹⁶ Ω m² along a, 12.3 along c and 13.8 along b, with a harmonic mean of 12.7.", "The mean plasma frequency is 2.74 eV for the majority spin and 2.43 eV for the minority spin, which add in squares. In these sums the two spins have 0.44 and 0.31 states per eV and atom, with root-mean-square velocities of 3.09 and 3.25 × 10⁵ m/s. With one relaxation time, the current's spin polarisation is 12%, in favour of the majority spin.", "The remaining notes are on the crystal's structure and ground state.", "The magnetic order is undecided, since the lowest states are too close to rank with confidence."]}, "run_times": {"this_property": ["r²SCAN single point with band energies, 19 runs (12 atoms, 480 k-points, spin-polarised): from 15 s (bands at 88 k-points) to 80 s (bands at 441 k-points) on 16 vCPUs, summing to 18 min.", "BoltzTraP2, band interpolation and Boltzmann transport, 4 runs (12 atoms, 19 bands): from 8 s (88 irreducible k-points) to 18 s (1,296 irreducible k-points) on 4 vCPUs (AMD EPYC), summing to 44 s.", "BoltzTraP2, band interpolation and Boltzmann transport (12 atoms, 19 bands, 3,531 irreducible k-points): 51 s on 32 vCPUs (AMD EPYC).", "Together these used 5.2 vCPU-hours."]}}